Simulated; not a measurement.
{"formula": "Ca2ZnMoN4", "space_group": "Pmn2_1", "property": "spin–orbit splittings at the band edges", "method": {"name": "r²SCAN with spin–orbit coupling", "program": "dft", "known_error": "In our tests on 11 semiconductors with no atom heavier than tellurium, r²SCAN's split-off energies were typically 5% under the measured ones (in Carrier and Wei, arXiv:cond-mat/0403409), while its gaps are usually too narrow, and its spin splittings have had only one test against measurement (Sakano et al., arXiv:1205.3005)."}, "notes": ["The bands, and so the gap, were made self-consistent with spin–orbit coupling, with no atom moved.", "Coordinates of k are in the reciprocal axes of the conventional cell.", "The remaining notes are on the crystal's structure and ground state.", "The gap in r²SCAN is typically 20 to 30% too narrow, by our tests."], "values": {"r²SCAN_gap_without_the_coupling_eV": 2.62, "r²SCAN_gap_with_the_coupling_eV": 2.61, "valence_top_at": "zone-boundary point k = (0.5, 0.5, 0)", "conduction_bottom_at": "near k = (0, 0.29, 0)", "valence_spin_splitting_meV": 0, "conduction_spin_splitting_meV": 17}, "structure": {"cell": {"a": 6.979, "b": 6.316, "c": 5.451}, "sites": [["Ca", "4b", 0.2477, 0.1837, 0], ["Zn", "2a", 0, 0.3357, 0.4855], ["Mo", "2a", 0, 0.661, 0.9794], ["N", "2a", 0, 0.3984, 0.1231], ["N", "2a", 0, 0.6223, 0.6465], ["N", "4b", 0.2296, 0.8106, 0.0518]], "relaxed_in": "r²SCAN", "starting_structure": "a calculated one from the Alexandria database"}, "ground_state": {"method": "r²SCAN", "program": "dft", "energy_above_hull_meV_per_atom": 41, "magnetic_order": "none"}, "notes_on_the_results": {"notes": ["Without the coupling, neither edge is a threefold level that lies clear of the other bands, so no split-off energy is given.", "Spins at the valence edge: the band's two branches lie within 1 meV of each other. At the zone-boundary point k = (0.5, 0.5, 0) the level is fourfold, or nearly, so no one linear coefficient describes it.", "Spins at the conduction edge: the band's two branches lie 17 meV apart, with their spins along [1 0 0]. The edge is a valley away from the k-points at which time reversal makes them meet, so it has no linear coefficient. Of such points the band comes nearest to the edge at the zone-boundary point k = (0, 0.5, 0), 39 meV higher, near which its branches part by 2αk, with α of 0.06 eV Å across [0 0 1] and next to nothing along it."]}, "run_times": {"this_property": ["r²SCAN+SOC single point with band energies (16 atoms, 48 k-points, with a search for the band edges over many further k-points): 56 s on 16 vCPUs (AMD EPYC)."]}}